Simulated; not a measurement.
{"formula": "AgVO3", "space_group": "P2_1/m", "property": "orbital make-up of the electronic states", "method": {"name": "r²SCAN, with Löwdin's projections of the states", "program": "our DFT code", "known_error": "In our tests on 61 crystals, our DFT code and VASP agreed within 0.05 eV on a centre and 1 point on a share nine times in ten, but another choice of orbitals often changes a share by 10 to 60% of itself, and typically moves a centre by 0.1 eV, or by 0.3 for an early metal's d and 0.7 for a metal's p."}, "notes": ["Our DFT code projects the states on free atoms' orbitals, made orthogonal by Löwdin's method, and our own script averages over energy, so counts and shares are approximate.", "A shell's centre is the mean energy of the middle 80% of its filled states, over all its element's atoms, and its marks are the means around their 10% and 90% points. Its count includes its share of the bonds, so a formally empty shell has one too.", "What a shell has below the lowest energy that is counted, as in the 2s bands of N, O and F, is left out, so its count can be short.", "Energies are from the valence-band top, and states are counted down to −12 eV. A shell may have gaps between its marks, so its centre is a mean and needn't be a level. Weight in a distant band can pull a mark far out, and the centre too.", "The shares of the highest filled and the lowest empty state are means over any states that are degenerate with them. Those within 0.3 eV can differ, since a flatter band nearby can outweigh that state.", "The rest of the states lies in shells that aren't named, such as most elements' outer s, or in no orbital, as between the atoms. Most metals' empty p shells aren't projected on, so their neighbours' counts and shares take in part of that weight.", "The remaining notes are on the crystal's structure and ground state.", "r²SCAN puts Cu's and Ag's filled d levels too high, so such a compound's gap is typically 0.8 to 1.5 eV too narrow, and can close."], "values": {"filled_shells": {"Ag 4d": {"electrons_per_atom": 9.8, "centre_eV": -1.48, "lower_mark_eV": -3.7, "upper_mark_eV": -0.4}, "V 3d": {"electrons_per_atom": 2.9, "centre_eV": -4.07, "lower_mark_eV": -5.7, "upper_mark_eV": -0.8}, "O 2p": {"electrons_per_atom": 4.8, "centre_eV": -3.48, "lower_mark_eV": -5.4, "upper_mark_eV": -1.2}}, "shares_within_0.3_eV_of_the_valence_band_top_percent": {"Ag 4d": 58, "O 2p": 28, "V 3d": 11, "the rest": 3}, "shares_within_0.3_eV_of_the_conduction_band_bottom_percent": {"V 3d": 79, "O 2p": 13, "Ag 4d": 1, "the rest": 7}, "shares_of_the_highest_filled_state_percent": {"Ag 4d": 57, "O 2p": 31, "V 3d": 11, "the rest": 1}, "shares_of_the_lowest_empty_state_percent": {"V 3d": 81, "O 2p": 9, "the rest": 9}}, "structure": {"cell": {"a": 5.648, "b": 3.612, "c": 7.625, "beta": 107.59}, "sites": [["Ag", "2e", 0.1247, 0.25, 0.3479], ["V", "2e", 0.4479, 0.25, 0.8265], ["O", "2e", 0.1611, 0.25, 0.6776], ["O", "2e", 0.5315, 0.25, 0.0999], ["O", "2e", 0.6558, 0.25, 0.7124]], "relaxed_in": "r²SCAN", "starting_structure": "a calculated one from the Open Quantum Materials Database"}, "ground_state": {"method": "r²SCAN", "program": "our DFT code", "energy_above_hull_meV_per_atom": 7, "magnetic_order": "none"}, "notes_on_the_results": {"notes": ["The remaining notes are on the crystal's structure and ground state.", "The crystal lies 7 meV per atom above another structure of this formula, one from the Materials Project in space group Cm."]}, "run_times": {"this_property": ["Our DFT code, r²SCAN single point with density of states (10 atoms, 140 k-points, 1,320-point k-mesh for the density of states): 16 s on 16 vCPUs (AMD EPYC)."]}}